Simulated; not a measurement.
{"formula": "BaY2Si2O7F2", "space_group": "P-1", "property": "point defect", "of": {"defect": "Al on Si's site", "site": ["Si", "2i", 0.2722, 0.9321, 0.218]}, "method": {"name": "HSE06 supercell at one k-point, with the atoms held where r²SCAN left them after a search in PBEsol, and corrected for its size", "program": "VASP 6.6.1, with our DFT code for the band gap and the permittivities, and pydefect 0.10.1 for the correction", "known_error": "Only two deep acceptors' levels were checked, which were 0.06 and 0.13 eV deeper than measured; it binds localised holes less deeply than our study in r²SCAN, by up to 2 eV in the widest gaps."}, "notes": ["Charges from +1 to −1 were calculated, in a supercell of 84 atoms whose images lie 10.0 Å apart. There, at one mean-value k-point, away from Γ, VASP relaxed nine defect structures with PBEsol, and then, with r²SCAN, the best at each charge that the defect held. A relaxation stops, often at its first step in the second functional, once it is predicted to gain under 4 meV more in the first or 8 meV in the second, and that gain is counted. One that runs out of steps may have up to 50 meV left. The size correction (after Kumagai and Oba) uses a static permittivity of 9.1 to 10.8 by axis. Of two sites it is on the one that is lowest at a charge of −1, by 0.05 eV in PBEsol. Its other charges were started only there, and on another site its levels may differ.", "Only the nearest neighbours are listed, so longer bonds may be left out.", "The remaining notes are on the crystal's structure and ground state.", "The gap in r²SCAN is typically 20 to 30% too narrow, by our tests."], "caution": "Some of these results are doubtful; see the notes after them.", "structure": {"cell": {"a": 5.168, "b": 6.842, "c": 11.744, "alpha": 92.96, "beta": 102.14, "gamma": 111.48}, "sites": [["Ba", "2i", 0.094, 0.3803, 0.2497], ["Y", "2i", 0.1729, 0.2017, 0.624], ["Y", "2i", 0.3166, 0.1948, 0.9559], ["Si", "2i", 0.2722, 0.9321, 0.218], ["Si", "2i", 0.372, 0.7516, 0.5656], ["O", "2i", 0.0215, 0.2737, 0.7909], ["O", "2i", 0.1272, 0.8534, 0.5558], ["O", "2i", 0.1722, 0.0587, 0.1168], ["O", "2i", 0.2942, 0.554, 0.6399], ["O", "2i", 0.3171, 0.0689, 0.3476], ["O", "2i", 0.4253, 0.7027, 0.4395], ["O", "2i", 0.448, 0.1183, 0.7846], ["F", "2i", 0.2862, 0.8261, 0.9457], ["F", "2i", 0.346, 0.4817, 0.0705]], "relaxed_in": "r²SCAN", "starting_structure": "a measured one from the Crystallography Open Database"}, "values": {"host_band_gap_eV": 6.93, "stable_charges": [0, -1], "further_charges_may_be_stable": true, "transition_levels": [{"charges": "0/-1", "above_valence_band_eV": 0.8, "below_conduction_band_eV": 6.13}]}, "ground_state": {"method": "r²SCAN", "program": "our DFT code", "energy_above_hull_meV_per_atom": 0, "magnetic_order": "none"}, "notes_on_the_results": {"notes": ["VASP then ran HSE06 on two of the defect's structures and on the perfect cell, with the atoms held. Those are the states that were stable in r²SCAN or might become so, and the hybrid hasn't tested any other charge. The valence-band top is the perfect cell's highest level, moved by r²SCAN's step from its k-point to the true top, and the gap of 6.9 eV is HSE06's by our DFT code.", "As the Fermi level rises through the gap, the defect's charge goes from 0 to −1. (0/−1) lies 0.80 eV above the valence-band top and 6.13 eV below the conduction-band bottom. No positive state was found to be stable in the gap (but no starting structure put a second hole into the first one's distortion).", "Counting from the valence-band top, the study from r²SCAN's energies, in the same gap, has (0/−1) at 1.45 eV. That study's energy at a charge of 0 isn't plain r²SCAN's, whose self-interaction tends to spread a carrier. The trapped hole's energy is taken from its orbital, as calculated in the same structure without that carrier.", "At a charge of −1, it has 4 O at 1.72 to 1.79 Å, where Si had 4 O at 1.61 to 1.67 Å. At a charge of 0, with one unpaired electron and 92% of the atoms' spin on two O, it has 4 O at 1.70 to 1.76 Å, where Si had 4 O at 1.61 to 1.67 Å.", "With self-interaction taken out, the study in r²SCAN traps a hole 1.45 eV from the valence-band top, at a charge of 0. Methods can differ by half an eV or more on such a carrier, even on one structure.", "HSE06 often makes so wide a gap too narrow, by a few tenths of an eV or, in the widest, by over 2 eV, so levels may lie further from one edge or both than is given, and one just inside the true gap may be missed."]}, "run_times": {"this_property": ["Our DFT code, r²SCAN single point (28 atoms, 30 k-points): 21 s on 4 vCPUs (Intel Xeon Platinum 8488C).", "Our DFT code, HSE06 single point with band energies (28 atoms, 18 k-points, bands at 1 k-point): 2.9 min on 16 vCPUs (AMD EPYC).", "Our DFT code, r²SCAN single point with band energies (28 atoms, 72 k-points, bands at 4 k-points): 14 s on 16 vCPUs (AMD EPYC).", "Our DFT code, r²SCAN DFPT Γ-point phonons, permittivity and Born charges with their ground state (28 atoms, 30 k-points, further k-points of its own for the field's response): 90 s on 16 vCPUs (AMD EPYC).", "pydefect, finite-size charge corrections, 14 runs: 2 to 3 s each on 4 vCPUs, summing to 31 s.", "Its runs, timed or not, include those on the perfect crystal, and the semilocal search for the defect's structures."]}}